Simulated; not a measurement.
{"formula": "Fr4CdNi3F12", "space_group": "R-3m", "property": "effective masses", "method": {"name": "r²SCAN+U without spin–orbit coupling or phonons, as the bare bands' conductivity masses, averaged over each edge's carriers at 300 K", "program": "The DFT code and BoltzTraP2 26.3.1"}, "notes": ["A carrier's mass is the harmonic mean over directions.", "The distance to the next band is the least at one k-point, among the states within 0.1 eV of the edge.", "The masses are averaged over magnetic domains.", "Spin–orbit coupling on its heavy atoms can change the masses markedly.", "The moments are held in their order, which a real crystal may have lost at 300 K. Another order, even of nearly the same energy, can halve or double a heavy mass.", "Values are capped at 50 mₑ. A heavier mass is only rough, and the interpolation's noise can make it far too light.", "These masses can depend strongly on the U, and with the same U two codes differed by a quarter in one of our tests. Real carriers in such a crystal may hop as small polarons, which are left out.", "The remaining notes are on the crystal's structure and ground state.", "Nearly all the compounds of Fr from which the hull is built are copies of like elements' compounds, so a missing competing phase is likelier than usual.", "In our tests on five chlorides and bromides, the gap in r²SCAN with a U was up to 1.5 eV too narrow. We have tested no fluoride, whose gap may be several eV too narrow.", "r²SCAN+U can choose the wrong magnetic order, or give one to a crystal that really has none."], "caution": "Some of these results are doubtful; see the notes after them.", "structure": {"cell": {"a": 6.308, "c": 30.119}, "sites": [["Fr", "6c", 0, 0, 0.13], ["Fr", "6c", 0, 0, 0.2856], ["Cd", "3a", 0, 0, 0], ["Ni", "3b", 0, 0, 0.5], ["Ni", "6c", 0, 0, 0.4096], ["F", "18h", 0.1382, 0.8618, 0.4559], ["F", "18h", 0.1589, 0.8411, 0.6254]], "relaxed_in": "r²SCAN+U (U = 2.4 eV on Ni)", "starting_structure": "a guess, made by putting other elements into another crystal's structure, with its cell estimated from like compounds, by learned potentials and a fit to DFT's volumes"}, "values": {"electron_mass_mₑ": 0.96, "electron_masses_by_direction_mₑ": {"in the ab plane": 0.98, "along c": 0.93}, "electron_density_of_states_mass_mₑ": 0.79, "effective_density_of_conduction_states_at_300_K_per_cm3": 1.8e+19, "distance_to_the_next_conduction_band_of_its_spin_eV": 0.15, "hole_mass_mₑ": 47, "hole_masses_by_direction_mₑ": {"in the ab plane": 33, "along c": "over 50"}, "hole_density_of_states_mass_mₑ": 16, "effective_density_of_valence_states_at_300_K_per_cm3": 1.5e+21, "distance_to_the_next_valence_band_of_its_spin_eV": 0.0}, "ground_state": {"method": "r²SCAN+U", "program": "dft", "energy_above_hull_meV_per_atom": 0, "magnetic_order": "antiferromagnetic"}, "notes_on_the_results": {"notes": ["Holes: 32.6 mₑ in the ab plane and 470 along c, with a harmonic mean of 47.2. Their density-of-states mass, with all bands and valleys, is 15.6 mₑ. At the edge's own wavevector, the next band of its spin lies 0.02 eV lower. Among the states within 0.1 eV of the edge, that vertical distance falls to zero.", "The magnetic cell is twice as large as the crystal's primitive cell. That folds the bands, so the next band can be the same one, brought from another wavevector."], "on_the_method": {"known_error": "We have no test on magnets or on bands as narrow as its holes', whose masses depend strongly on the functional and the U, and whose real carriers often hop as small polarons."}}, "run_times": {"this_property": ["r²SCAN+U single point with band energies, 7 runs (40 atoms, 100 k-points, spin-polarised): from 4.2 min (bands at 28 k-points) to 17 min (bands at 70 k-points) on 16 vCPUs (Intel Xeon), summing to 68 min.", "BoltzTraP2, band interpolation and Boltzmann transport (40 atoms, 36 bands, 164 irreducible k-points): 6 s on 4 vCPUs (Intel Xeon).", "Together these used 18 vCPU-hours."]}}